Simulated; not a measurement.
{"formula": "VRu2Pd", "space_group": "P4/mmm", "property": "relaxed structure and formation energy", "method": {"name": "r²SCAN", "program": "dft", "known_error": "On alloys and other crystals with few anions or none in our tests, it missed measured formation enthalpies by 0.05 eV per atom and volumes by 1.5% on average. Its competing phases and elements may have used any of our builds. Put on one zero, their energies agreed within 0.13 meV per atom in nine of ten, but about one magnetic run in fifty ended in another state."}, "notes": ["A learned potential took the relaxation's first steps, and DFT finished it. No distortion of lower symmetry was looked for, except any that an order of spins or orbitals brings, so the crystal may be unstable against one.", "The hull is built from a list of measured and predicted phases of these elements, in the same method. Most of those were relaxed by a learned potential and then loosely by DFT, which in a few left the potential's cell as it was.", "In our tests the cohesive energies of 22 transition metals missed by 0.4 eV per atom on average, and a compound carries its elements' errors in proportion.", "The states at the Fermi level are averaged over about 0.1 eV.", "The formation energy is relative to bcc V, hcp Ru and fcc Pd (ferromagnetic in r²SCAN, unlike the real metal; the moments lower that metal by about 10 meV per Pd atom).", "Our list of phases has no other structure of this formula, so none was compared."], "structure": {"cell": {"a": 3.812, "c": 3.751}, "sites": [["V", "1a", 0, 0, 0], ["Ru", "2e", 0, 0.5, 0.5], ["Pd", "1c", 0.5, 0.5, 0]], "relaxed_in": "r²SCAN", "before_relaxation": {"source": "a calculated one from the Alexandria database", "space_group": "P4/mmm", "cell": {"a": 3.846, "c": 3.784}, "sites": [["V", "1a", 0, 0, 0], ["Ru", "2e", 0, 0.5, 0.5], ["Pd", "1c", 0.5, 0.5, 0]]}}, "values": {"formation_energy_eV_per_atom": -0.112, "energy_above_hull_meV_per_atom": 110, "cohesive_energy_eV_per_atom": 5.45, "band_gap_eV": 0.0, "states_at_fermi_level_per_eV_per_atom": 0.83, "unenhanced_sommerfeld_coefficient_mJ_per_K2_per_mol_of_atoms": 1.95, "density_g_per_cm3": 10.95, "volume_Å3_per_atom": 13.63, "magnetic_order": "none", "dimensions_of_bonding": 3, "is_polar": false, "nearest_neighbours_Å": {"Ru–Pd": 2.67, "V–Ru": 2.67}, "neighbours": {"V": "8 Ru at 2.67 Å and 4 Pd at 2.70 Å [cuboctahedron]", "Ru": "4 V at 2.67 Å, 4 Pd at 2.67 Å and 4 Ru at 2.70 Å [cuboctahedron]", "Pd": "8 Ru at 2.67 Å and 4 V at 2.70 Å [cuboctahedron]"}, "shortest_distances_of_other_pairs_Å": {"V–V": 3.75, "Pd–Pd": 3.75}, "lowest_mixture_of_other_formulas": [{"formula": "V3Ru5", "space_group": "Pbam", "share_of_atoms": 0.533, "formation_energy_eV_per_atom": -0.29, "structure_is_by_analogy": true}, {"formula": "VPd5", "space_group": "Cmmm", "share_of_atoms": 0.3, "formation_energy_eV_per_atom": -0.224, "structure_is_from": "Alexandria"}, {"formula": "Ru", "share_of_atoms": 0.167}], "energy_above_that_mixture_meV_per_atom": 110}, "notes_on_the_results": {"notes": ["No lower state came from starting with parallel or opposed spins."]}, "run_times": {"relaxation_and_ground_state": ["The learned potential PET-OMat, first guess at the structure, which DFT may not use (4 atoms): 6 s on 4 vCPUs (Intel Xeon).", "r²SCAN single point, 11 runs: from 6 s (4 atoms, 800 k-points, light settings) to 31 s (8 atoms, 432 k-points, spin-polarised, light settings) on 4 vCPUs (Intel Xeon), summing to 3.2 min.", "r²SCAN relaxation (4 atoms, 686 k-points, 5 steps): 9 s on 4 vCPUs (Intel Xeon).", "r²SCAN relaxation (4 atoms, 3,920 k-points, 5 steps): 11 s on 16 vCPUs (AMD EPYC).", "r²SCAN single point with band energies (4 atoms, 800 k-points, bands at 322 k-points): 10 s on 4 vCPUs (Intel Xeon).", "Together these used 17 vCPU-minutes."]}}